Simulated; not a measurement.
{"formula": "NiSO4", "space_group": "Cmcm", "property": "relaxed structure and ground state", "method": {"name": "vdW-DF-cx", "program": "VASP 6.6.1", "in_general": "The crystal is relaxed with density functional theory in VASP, a plane-wave PAW code, using vdW-DF-cx, a nonlocal van der Waals functional, with spin. DFT starts from a learned potential's guess (PET-MAD or PET-OMat) where that lies near the starting structure, and from the starting structure too where the guess goes far. A few collinear magnetic orders are tried wherever a moment survives, and the relaxation keeps the starting symmetry unless such an order lowers it. All this is at 0 K, for perfectly ordered crystals, without zero-point energy, spin–orbit coupling or a Hubbard U. VASP gives the energies, forces and stresses, and our own optimiser moves the atoms and the cell, with the stress corrected for the finite cutoff.", "caveats": ["This functional's exchange is a GGA's, which makes a magnetic insulator's gap far too narrow, or closes it. In our test rev-vdW-DF2 gave NiCl₂ 1.0 eV, where HSE06 gave 4.2."]}, "notes": ["This functional's exchange is a GGA's, which makes a magnetic insulator's gap far too narrow, or closes it. In our test rev-vdW-DF2 gave NiCl₂ 1.0 eV, where HSE06 gave 4.2."], "values": {"volume_Å3_per_atom": 10.51, "density_g_per_cm3": 4.08, "formation_energy_eV_per_atom": -1.16, "band_gap_eV": 1.06, "least_direct_gap_eV": 1.17, "magnetic_order": "antiferromagnetic", "net_spin_moment_μB_per_formula_unit": 0.0, "largest_atomic_spin_moment_μB": 1.56}, "structure": {"cell": {"a": 5.18, "b": 7.814, "c": 6.232}, "sites": [["Ni", "4a", 0, 0, 0], ["S", "4c", 0, 0.3532, 0.25], ["O", "8f", 0, 0.2531, 0.0506], ["O", "8g", 0.2367, 0.4694, 0.25]], "relaxed_in": "vdW-DF-cx", "starting_structure": "a measured one from the Crystallography Open Database", "before_relaxation": {"space_group": "Cmcm", "cell": {"a": 5.155, "b": 7.842, "c": 6.338}, "sites": [["Ni", "4a", 0, 0, 0], ["S", "4c", 0, 0.36, 0.25], ["O", "8f", 0, 0.25, 0.05], ["O", "8g", 0.25, 0.48, 0.25]]}}, "measured": ["Measured at an unlisted temperature: a = 5.155 Å, b = 7.842 Å and c = 6.338 Å (Dimaras, Acta Crystallographica 10, 313, 1957; COD 2310561). The relaxed volume is 1.6% smaller. In the measured cell, the relaxed fractional coordinates put every atom within 0.11 Å of its measured place. One S atom's 4 nearest O in the measured crystal lie at a mean of 1.56 Å, and in the relaxed one the same atoms lie at a mean of 1.50 Å. Either the calculation or the measurement may be at fault, since published coordinates are often much less sure than the cell."], "notes_on_the_results": {"notes": ["Relaxed NiSO₄: space group Cmcm, 12 atoms in the primitive cell, 10.51 Å³ per atom, 4.08 g/cm³", "Neighbours: Ni has 6 O (2 at 2.00 and 4 at 2.08 Å) [NiO₆ octahedron, angles 82 to 98°]. S has 4 O (2 at 1.47 and 2 at 1.53 Å). O1 has 1 S at 1.47 Å and 1 Ni at 2.00 Å (S–O–Ni 131°). O2 has 1 S at 1.53 Å and 2 Ni at 2.08 Å. The shortest Ni–Ni distance is 3.12 Å.", "DFT ends in this structure both from the starting structure and from a learned potential's guess.", "Formation energy: −1.160 eV per atom, from ferromagnetic fcc Ni (space group Fm-3m), orthorhombic S₈ (space group Fddd) and O₂ molecules.", "Magnetism: antiferromagnetic, with no net moment. Spins are parallel out to 3.12 Å, and opposed in all of the Ni–Ni pairs at 4.69 Å and in none at 5.18 Å. The spins form alternating (010) layers, 3.9 Å apart. The moments within atomic spheres, whose radii are about 0.4 of each atom's shortest bond and so grow with it, are Ni ±1.56, O2 ±0.08 μB.", "This is the lowest state found from ten collinear starts. On the structure relaxed from parallel spins, rougher runs with fewer k-points give the states these energies in meV per Ni, by the share of Ni–Ni pairs that are opposed: this order (none at 3.12 Å and all at 4.69 Å), −42; all at 3.12 Å and none at 4.69 Å, −36; all at 3.12 Å and half at 4.69 Å, −33; none at 3.12 Å and half at 4.69 Å, −32; parallel, 0. With each relaxed and with the full k-points, this state lies 40 meV per Ni below parallel spins. The list leaves out further states, from −31 up.", "Band gap (vdW-DF-cx): 1.06 eV, indirect. The least direct gap is 1.17 eV. That is in the zone of the magnetic cell, which is twice as large as the crystal's primitive cell and folds its bands."]}, "run_times": {"this_calculation": ["VASP, vdW-DF-cx single point, 12 runs (12 atoms): from 24 s (72 k-points, light settings) to 2.8 min (192 k-points, spin-polarised) on 16 vCPUs, summing to 16 min.", "VASP, vdW-DF-cx single point, 8 runs (24 atoms, spin-polarised): from 79 s (36 k-points, light settings) to 3.1 min (72 k-points) on 32 vCPUs, summing to 18 min.", "The learned potential PET-OMat, finite-difference Hessian to precondition DFT's relaxation, 3 runs: from 9 s (24 atoms) to 11 s (12 atoms) on 4 vCPUs (AMD EPYC), summing to 30 s.", "VASP, vdW-DF-cx relaxation, 2 runs (12 atoms, spin-polarised): 4.5 min (48 k-points, 5 steps) and 5.1 min (96 k-points, 4 steps) on 16 vCPUs (Intel Xeon).", "VASP, vdW-DF-cx relaxation (24 atoms, 24 k-points, spin-polarised, 3 steps): 4.8 min on 32 vCPUs (AMD EPYC).", "VASP, vdW-DF-cx single point with band energies (24 atoms, 72 k-points, bands at 120 k-points, spin-polarised): 10 min on 32 vCPUs (Intel Xeon).", "Together these used 25 vCPU-hours."]}}